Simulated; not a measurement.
{"formula": "ScMnPd6", "space_group": "P4/mmm", "property": "relaxed structure and formation energy", "method": {"name": "r²SCAN", "program": "dft", "known_error": "On magnetic metals in our tests, it missed measured formation enthalpies by 0.08 eV per atom and volumes by 2% on average. Its competing phases and elements may have used any of our builds. Put on one zero, their energies agreed within 0.13 meV per atom in nine of ten, but about one magnetic run in fifty ended in another state."}, "notes": ["A learned potential took the relaxation's first steps, and DFT finished it. No distortion of lower symmetry was looked for, except any that an order of spins or orbitals brings, so the crystal may be unstable against one.", "The hull is built from a list of measured and predicted phases of these elements, in the same method. Most of those were relaxed by a learned potential and then loosely by DFT, which in a few left the potential's cell as it was.", "In our tests the cohesive energies of 22 transition metals missed by 0.4 eV per atom on average, and a compound carries its elements' errors in proportion.", "The states at the Fermi level are averaged over about 0.1 eV.", "A label such as Pd1 counts that element's sites, in the structure's order.", "The formation energy is relative to hcp Sc (ferromagnetic in r²SCAN, unlike the real metal; the moments lower that metal by about 40 meV per Sc atom), antiferromagnetic δ-Mn (lower in r²SCAN than its usual form) and fcc Pd (ferromagnetic in r²SCAN, unlike the real metal; the moments lower that metal by about 10 meV per Pd atom).", "Our list of phases has no other structure of this formula, so none was compared.", "r²SCAN can give a metal moments that are too large, or that the real one lacks, and can choose the wrong order."], "caution": "Some of these results are doubtful; see the notes after them.", "values": {"formation_energy_eV_per_atom": -0.606, "energy_above_hull_meV_per_atom": 10, "cohesive_energy_eV_per_atom": 4.59, "band_gap_eV": 0.0, "states_at_fermi_level_per_eV_per_atom": 0.82, "unenhanced_sommerfeld_coefficient_mJ_per_K2_per_mol_of_atoms": 1.93, "density_g_per_cm3": 10.03, "volume_Å3_per_atom": 15.29, "magnetic_order": "antiferromagnetic", "kind_of_order_is_decided_in_this_method": false, "net_moment_μB_per_formula_unit": 0.0, "dimensions_of_bonding": 3, "is_polar": false, "nearest_neighbours_Å": {"Mn–Pd": 2.76, "Pd–Pd": 2.76, "Sc–Pd": 2.79}, "neighbours": {"Sc": "12 Pd (4 at 2.79 and 8 at 2.81 Å) [cuboctahedron]", "Mn": "12 Pd (8 at 2.76 and 4 at 2.79 Å) [cuboctahedron]", "Pd1": "4 Sc at 2.79 Å and 8 Pd at 2.81 Å [cuboctahedron]", "Pd2": "8 Pd at 2.76 Å and 4 Mn at 2.79 Å [cuboctahedron]", "Pd3": "2 Mn at 2.76 Å, 8 Pd (2 at 2.76, 4 at 2.79 and 2 at 2.81 Å) and 2 Sc at 2.81 Å [cuboctahedron]"}, "shortest_distances_of_other_pairs_Å": {"Sc–Sc": 3.94, "Mn–Mn": 3.94, "Sc–Mn": 3.94}, "lowest_mixture_of_other_formulas": [{"formula": "MnPd3", "space_group": "I4/mmm", "share_of_atoms": 0.5, "formation_energy_eV_per_atom": -0.364, "structure_is_from": "the Materials Project"}, {"formula": "ScPd3", "space_group": "Pm-3m", "share_of_atoms": 0.5, "formation_energy_eV_per_atom": -0.867, "structure_is_from": "the Materials Project"}], "energy_above_that_mixture_meV_per_atom": 10}, "structure": {"cell": {"a": 3.939, "c": 7.883}, "sites": [["Sc", "1a", 0, 0, 0], ["Mn", "1b", 0, 0, 0.5], ["Pd", "1c", 0.5, 0.5, 0], ["Pd", "1d", 0.5, 0.5, 0.5], ["Pd", "4i", 0, 0.5, 0.2539]], "relaxed_in": "r²SCAN", "before_relaxation": {"source": "a calculated one from the Alexandria database", "space_group": "P4/mmm", "cell": {"a": 3.964, "c": 7.945}, "sites": [["Sc", "1a", 0, 0, 0], ["Mn", "1b", 0, 0, 0.5], ["Pd", "1c", 0.5, 0.5, 0], ["Pd", "1d", 0.5, 0.5, 0.5], ["Pd", "4i", 0, 0.5, 0.255]]}}, "notes_on_the_results": {"notes": ["The magnetic order is undecided, since the lowest states are too close to rank with confidence."]}, "run_times": {"relaxation_and_ground_state": ["The learned potential PET-OMat, first guess at the structure, which DFT may not use (8 atoms): 9 s on 4 vCPUs (AMD EPYC).", "r²SCAN single point, 8 runs (spin-polarised): from 13 s (8 atoms, 64 k-points) to 35 s (16 atoms, 196 k-points, light settings) on 4 vCPUs (AMD EPYC), summing to 2.9 min.", "r²SCAN single point, 7 runs (spin-polarised): from 11 s (8 atoms, 1,024 k-points) to 1.9 min (32 atoms, 256 k-points) on 16 vCPUs (AMD EPYC), summing to 4.0 min.", "r²SCAN relaxation, 3 runs (spin-polarised): from 12 s (8 atoms, 294 k-points, 6 steps) to 2.9 min (32 atoms, 256 k-points, 4 steps) on 16 vCPUs (AMD EPYC), summing to 3.8 min.", "r²SCAN single point with band energies (16 atoms, 512 k-points, bands at 111 k-points, spin-polarised): 46 s on 16 vCPUs (AMD EPYC).", "Together these used 2.5 vCPU-hours."]}}